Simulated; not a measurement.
{"formula": "Y6CAs2", "space_group": "P2_1/c", "property": "Bader charges", "method": {"name": "r²SCAN, with Bader's analysis of the density", "program": "our DFT code", "known_error": "In our tests on over 100 crystals, our DFT code's and VASP's mean charges of an element differed by 0.01 e in the median, and by about 0.3 e at most, in perchlorates, where our DFT code's match a calculation with all the electrons."}, "notes": ["Sites are numbered by element in the order of the structure's list, and are given only where an element's atoms differ by 0.05 e or more.", "A Bader charge is not an oxidation state: in a salt it's usually smaller, and in an alloy it also counts how the atoms share the space.", "Our own script averages the atoms' charges, and gives any maximum of the density on a bond between two like atoms of a non-metal or metalloid to those atoms.", "Electrons between the atoms, as in an electride, count as an atom's unless the density has a maximum there.", "The remaining notes are on the crystal's structure and ground state.", "r²SCAN can give a metal moments that are too large, or that the real one lacks, and can choose the wrong order."], "structure": {"cell": {"a": 6.382, "b": 7.432, "c": 11.196, "beta": 122.43}, "sites": [["Y", "4e", 0.106, 0.0315, 0.2446], ["Y", "4e", 0.2017, 0.6988, 0.0562], ["Y", "4e", 0.3788, 0.171, 0.0549], ["C", "2a", 0, 0, 0], ["As", "4e", 0.321, 0.1201, 0.7548]], "relaxed_in": "r²SCAN", "starting_structure": "a calculated one from the Alexandria database"}, "values": {"mean_charges_e": {"Y": 1.13, "C": -2.42, "As": -2.19}, "charges_of_unlike_sites_e": {"Y1": 1.19, "Y2": 0.93, "Y3": 1.28}, "mean_basin_volumes_Å3": {"Y": 22.4, "C": 20.4, "As": 34.5}}, "ground_state": {"method": "r²SCAN", "program": "our DFT code", "energy_above_hull_meV_per_atom": 24, "magnetic_order": "ferromagnetic", "kind_of_order_is_decided_in_this_method": false}, "run_times": {"this_property": ["Our DFT code, r²SCAN single point with Bader charges (18 atoms, 200 k-points, spin-polarised): 1.7 min on 16 vCPUs (AMD EPYC)."]}}